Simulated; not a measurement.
{"formula": "La3IrSn2", "space_group": "Pnma", "property": "relaxed structure and formation energy", "method": {"name": "r²SCAN", "program": "dft", "known_error": "On alloys and other crystals with few anions or none in our tests, it missed measured formation enthalpies by 0.05 eV per atom and volumes by 1.5% on average. Its competing phases and elements may have used any of our builds. Put on one zero, their energies agreed within 0.13 meV per atom in nine of ten, but about one magnetic run in fifty ended in another state."}, "notes": ["A learned potential took the relaxation's first steps, and DFT finished it. No distortion of lower symmetry was looked for, except any that an order of spins or orbitals brings, so the crystal may be unstable against one.", "The values with spin–orbit coupling rest on a further run, with no atom moved. All the others leave it out.", "The hull is built from a list of measured and predicted phases of these elements, in the same method. Most of those were relaxed by a learned potential and then loosely by DFT, which in a few left the potential's cell as it was.", "In our tests the cohesive energies of 22 transition metals missed by 0.4 eV per atom on average, and a compound carries its elements' errors in proportion.", "A label such as La1 counts that element's sites, in the structure's order.", "The formation energy is relative to double hcp La, fcc Ir and grey Sn.", "Our list of phases has no other structure of this formula, so none was compared.", "r²SCAN puts grey tin, the reference for Sn, about 0.1 eV per atom too far below white tin, the metal (against the real difference in Mehl et al., arXiv:2010.07168). So a metal's formation energy can be about 0.1 eV too high for each Sn atom, as our fit to measured intermetallics also finds, with a wide scatter. That changes its energy above the hull only where elemental Sn is a competing phase."], "caution": "Some of these results are doubtful; see the notes after them.", "values": {"formation_energy_eV_per_atom": -0.909, "energy_above_hull_meV_per_atom": 0, "cohesive_energy_eV_per_atom": 5.15, "band_gap_eV": 0.0, "states_at_fermi_level_per_eV_per_atom": 0.2, "unenhanced_sommerfeld_coefficient_mJ_per_K2_per_mol_of_atoms": 0.47, "density_g_per_cm3": 7.78, "volume_Å3_per_atom": 30.11, "magnetic_order": "none", "formation_energy_with_spin_orbit_eV_per_atom": -0.906, "band_gap_with_spin_orbit_eV": 0.0, "states_at_fermi_level_with_spin_orbit_per_eV_per_atom": 0.19, "dimensions_of_bonding": 3, "is_polar": false, "nearest_neighbours_Å": {"Ir–Sn": 2.84, "La–Ir": 2.94}, "neighbours": {"La1": "1 Ir at 2.94 Å and 5 Sn (2 at 3.23, 2 at 3.35 and 1 at 3.63 Å)", "La2": "2 Ir at 3.05 Å, 5 Sn at 3.31 to 3.68 Å and 5 La (1 at 3.53, 2 at 4.07 and 2 at 4.10 Å)", "La3": "3 Ir (2 at 3.21 and 1 at 3.27 Å), 5 Sn (1 at 3.23, 2 at 3.32 and 2 at 3.40 Å) and 5 La (1 at 3.53, 2 at 3.98 and 2 at 4.10 Å)", "Ir": "3 Sn (1 at 2.84 and 2 at 2.85 Å) and 6 La at 2.94 to 3.27 Å", "Sn1": "1 Ir at 2.84 Å and 8 La at 3.35 to 3.68 Å", "Sn2": "2 Ir at 2.85 Å (109° apart) and 7 La at 3.23 to 3.40 Å"}, "lowest_mixture_of_other_formulas": [{"formula": "La4Sn3", "space_group": "I-43d", "share_of_atoms": 0.583, "formation_energy_eV_per_atom": -0.931, "structure_is_by_analogy": true}, {"formula": "La2Ir2Sn", "space_group": "C2/c", "share_of_atoms": 0.417, "formation_energy_eV_per_atom": -0.865, "structure_is_from": "OQMD"}], "energy_above_that_mixture_meV_per_atom": -6}, "structure": {"cell": {"a": 12.978, "b": 4.657, "c": 11.957}, "sites": [["La", "4c", 0.057, 0.25, 0.1265], ["La", "4c", 0.2392, 0.25, 0.7967], ["La", "4c", 0.3834, 0.25, 0.0473], ["Ir", "4c", 0.1212, 0.25, 0.3621], ["Sn", "4c", 0.3015, 0.25, 0.4968], ["Sn", "4c", 0.4945, 0.25, 0.8053]], "relaxed_in": "r²SCAN", "before_relaxation": {"source": "a calculated one from the Alexandria database", "space_group": "Pnma", "cell": {"a": 12.973, "b": 4.603, "c": 12.084}, "sites": [["La", "4c", 0.0545, 0.25, 0.1267], ["La", "4c", 0.2397, 0.25, 0.7944], ["La", "4c", 0.3833, 0.25, 0.0463], ["Ir", "4c", 0.1239, 0.25, 0.3654], ["Sn", "4c", 0.3043, 0.25, 0.4979], ["Sn", "4c", 0.4957, 0.25, 0.8049]]}}, "notes_on_the_results": {"notes": ["The states at the Fermi level are averaged over about 0.1 eV. Its bands overlap so little that this average may be what gives it most of them, so they and the Sommerfeld coefficient are only rough.", "The relaxed crystal is itself among the listed phases, one from Alexandria.", "No lower state came from starting with parallel spins.", "It has no gap, as the valence and conduction bands overlap, by at least 0.15 eV.", "With spin–orbit coupling it has no gap, as the valence and conduction bands overlap by at least 0.10 eV. Without it there is none, as they overlap by at least 0.15 eV. The two overlaps come from different k-points, so a change in them needn't all be the coupling's.", "Its bands, in r²SCAN, touch or overlap only slightly, and that functional can close a real gap."]}, "run_times": {"relaxation_and_ground_state": ["The learned potential PET-MAD, first guess at the structure, which DFT may not use (24 atoms): 10 s on 4 vCPUs (Intel Xeon).", "r²SCAN single point (24 atoms, 12 k-points, spin-polarised): 76 s on 4 vCPUs (Intel Xeon).", "r²SCAN single point, 4 runs (24 atoms): from 10 s (60 k-points, light settings) to 31 s (60 k-points, spin-polarised, light settings) on 16 vCPUs (AMD EPYC), summing to 88 s.", "r²SCAN relaxation (24 atoms, 72 k-points, 9 steps): 40 s on 16 vCPUs (AMD EPYC).", "r²SCAN single point with band energies, 3 runs (24 atoms, 72 k-points): from 23 s (bands at 22 k-points) to 46 s (bands at 92 k-points) on 16 vCPUs (AMD EPYC), summing to 98 s.", "r²SCAN single point with density of states (24 atoms, 32 k-points, 256-point k-mesh for the density of states): 35 s on 16 vCPUs (AMD EPYC).", "r²SCAN+SOC single point with density of states (24 atoms, 32 k-points, 256-point k-mesh for the density of states): 5.1 min on 16 vCPUs (Intel Xeon).", "r²SCAN+SOC single point with band energies (24 atoms, 32 k-points, bands at 14 k-points): 78 s on 16 vCPUs (Intel Xeon).", "Together these used 3.0 vCPU-hours."]}}